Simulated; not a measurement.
{"formula": "Sc3SiN2", "space_group": "P6_3/mmc", "property": "orbital make-up of the electronic states", "method": {"name": "r²SCAN, with Löwdin's projections of the states", "program": "our DFT code", "known_error": "In our tests on 61 crystals, our DFT code and VASP agreed within 0.05 eV on a centre and 1 point on a share nine times in ten, but another choice of orbitals often changes a share by 10 to 60% of itself, and typically moves a centre by 0.1 eV, or by 0.3 for an early metal's d and 0.7 for a metal's p."}, "notes": ["Our DFT code projects the states on free atoms' orbitals, made orthogonal by Löwdin's method, and our own script averages over energy, so counts and shares are approximate.", "A shell's centre is the mean energy of the middle 80% of its filled states, over all its element's atoms, and its marks are the means around their 10% and 90% points. Its count includes its share of the bonds, so a formally empty shell has one too.", "What a shell has below the lowest energy that is counted, as in the 2s bands of N, O and F, is left out, so its count can be short.", "Energies are from the Fermi level, and states are counted down to −12 eV. A shell may have gaps between its marks, so its centre is a mean and needn't be a level. Weight in a distant band can pull a mark far out, and the centre too.", "Densities of states are of both spins, and are converged to about 5%, except beside narrow peaks and in dips. Those at the Fermi level are averaged over about 0.1 eV, so beside a steep edge they take in its tail.", "The rest of the states lies in shells that aren't named, such as most elements' outer s, or in no orbital, as between the atoms. Most metals' empty p shells aren't projected on, so their neighbours' counts and shares take in part of that weight.", "The d shell of Sc is wide enough to take in part of the neighbours' states, so its weight in the filled states and at the Fermi level can be too high."], "structure": {"cell": {"a": 3.205, "c": 18.605}, "sites": [["Sc", "2a", 0, 0, 0], ["Sc", "4f", "1/3", "2/3", 0.1347], ["Si", "2b", 0, 0, 0.25], ["N", "4f", "1/3", "2/3", 0.5714]], "relaxed_in": "r²SCAN", "starting_structure": "a calculated one from the Open Quantum Materials Database"}, "values": {"filled_shells": {"Sc 3d": {"electrons_per_atom": 1.6, "centre_eV": -3.18, "lower_mark_eV": -5.5, "upper_mark_eV": -0.5}, "Si 3p": {"electrons_per_atom": 3.0, "centre_eV": -2.57, "lower_mark_eV": -5.9, "upper_mark_eV": -1.1}, "N 2p": {"electrons_per_atom": 4.2, "centre_eV": -3.99, "lower_mark_eV": -5.2, "upper_mark_eV": -3.0}}, "states_at_the_fermi_level_per_eV_per_atom": 0.18, "mean_states_per_eV_per_atom_in_ranges_from_the_fermi_level": {"−1.5 to 0 eV": 0.17, "−0.3 to 0 eV": 0.18, "0 to 0.3 eV": 0.19, "0 to 1.5 eV": 0.34}, "shares_at_the_fermi_level_percent": {"Sc 3d": 76, "Si 3p": 16, "N 2p": 2, "the rest": 5}, "states_at_the_fermi_level_per_eV_per_atom_of_its_element": {"Sc 3d": 0.27, "Si 3p": 0.17, "N 2p": 0.012}}, "ground_state": {"method": "r²SCAN", "program": "our DFT code", "energy_above_hull_meV_per_atom": 98, "magnetic_order": "none"}, "notes_on_the_results": {"notes": ["Within 1.5 eV of the Fermi level the density of states, per eV and atom and averaged over about 0.1 eV, is highest (0.51) at +1.35 eV. Within 1.5 eV of the Fermi level it is lowest (0.095) at −1.40 eV."]}, "run_times": {"this_property": ["Our DFT code, r²SCAN single point with density of states (12 atoms, 507 k-points, 2,304-point k-mesh for the density of states): 13 s on 16 vCPUs (AMD EPYC)."]}}